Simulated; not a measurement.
{"defect": "a vacancy of N", "place": "6.1 Å into the Al₀.₂₅Ga₀.₇₅N from interface 2, the N face, (000-1), of Al₀.₂₅Ga₀.₇₅N under Al₂O₃", "stack": "Al₂O₃ on Al₀.₂₅Ga₀.₇₅N(0001)", "series": ["the N vacancy in a stack of Al₂O₃ on Al₀.₂₅Ga₀.₇₅N(0001), by its depth at interface 2, the N face, (000-1), of Al₀.₂₅Ga₀.₇₅N under Al₂O₃"], "model": "The clean cell has 285 atoms and is 11.5 × 11.5 Å in the plane. It repeats 13 Å of Al₀.₂₅Ga₀.₇₅N and 11 Å of amorphous Al₂O₃, with no vacuum. The cell is a periodic stack of 13 Å of Al₀.₂₅Ga₀.₇₅N(0001), at GaN's r²SCAN lattice in the plane, and 11 Å of amorphous Al₂O₃, of about 3.2 g/cm³. The alloy's Al atoms lie at random, while its band edges are those of an ordered crystal. The channel's two faces have 12 N–Al, 10 Ga–O, 4 Al–O, 3 N–H and 1 Ga–H bonds. The film has just enough oxygen to close every shell. The learned potentials NEP89 and PET-MAD melted the film and cooled it over about 110 ps, with restraints that kept the faces' chosen bonds, the layers and a small dipole, and hindered its crystallising. It was chosen from several such quenches for a clean gap and a weak field in the channel, in r²SCAN, as Al₂O₃ on GaN(0001), whose elements were then changed. r²SCAN made and undid 24 defects in it, to let it settle, and relaxed its atoms and its period. A real interface has many local structures, and this is only one model. The disorder of so small a cell leaves a built-in field of about 0.6 V/nm in the film, in HSE06, which shifts its levels with depth. The Al₂O₃ has partly ordered, following the crystal, with its O in five planes, so it is no true glass, though its band edges are taken as the glass's.", "method": "Plane-wave PAW DFT in our DFT code, with waves that fade out about a cutoff of 510 eV and end at 561, the one k-point (¼, ¼, ¼) and 0.01 eV of Gaussian smearing. The meta-GGA r²SCAN and the screened hybrid HSE06 each relaxed all the atoms, at a fixed lattice. The learned potential PET-MAD, which knows no charge, relaxed 86 starts near this site and proposed 32 forms. Rough neutral single points, and then the relaxed states' orbitals, suggested which charges could be stable with the Fermi level between about -0.2 and 4.0 eV on HSE06's scale below. No charge past ±4 was tried, nor past ±2 in a cell that differs from the clean one only by an O atom or an added H. r²SCAN relaxed the likeliest forms, and some that were built by rule, with the charge +3, +2, +1, 0, −1, −2, −3 or −4. In each charge that it held, it also relaxed any new form among the lowest two that another learned potential found from those forms and 32 or more distortions. That search had two rounds, whose starts and forms are counted together, repeats included. The second had more and other distortions, and handed up to twice as many forms to r²SCAN. In the end, in the model of the images, one Gaussian and its dipole were replaced, unless that gave a lower energy, by three Gaussian charges of either sign, at the defect's centre and 4 Å above and below it, which add up to its own and are fitted to the far atoms' potential. The forms were then ranked again. HSE06 relaxed the lowest of them and further starts, with the charge +3, +2, +1, 0, −1 or −2. Each charge's lowest state was then solved again, in every functional, with a free spin and a search for lower electronic states. A charge counts only if it stays at the defect. Its periodic images are removed by this study's own solution of Komsa and Pasquarello's model, with a Gaussian charge and a fitted dipole between layers of calculated permittivity, lined up at the far atoms. As a check, HSE06 relaxed each state again in a cell of twice the area, without that search. A layer's band edges are calculated apart, in the same functional on a k-mesh, and lined up by the potential at its inner atoms. They are the bulk material's, and lack a thin layer's confinement, though a monolayer's are those of the lone sheet. A crystal's have r²SCAN's shift from spin–orbit coupling, which nothing else has, and a glass's lie in the tails of its bands. No energy has vibrations or temperature.", "known_errors": "Against 10 measured levels of dangling bonds at Si and SiC under SiO₂, HSE06 was 0.58 eV off on average (28% of the gap). That failed our check, as it did no better between like cases than predicting no change. On Si its +1/0 levels were on average 0.31 eV too low (28%), and its 0/−1 levels 0.13 eV too high (12%). On SiC those of a C adatom over a second-layer C, which may not be the measured centre, were 2.01 eV too high (62%). On the hollow site, which was tried afterwards, its +1/0 level was 0.43 eV too low (13%), and its 0/−1 level 0.92 eV too high (28%). Against 46 measured levels of main-group defects in bulk crystals, placed in the middle of such stacks' channels, HSE06 gave a value for 43, and was 0.13 eV off on average (7% of the gap). That missed our marks, but beat predicting no change between like cases. Against 24 measured levels of transition metals placed likewise, HSE06 was 0.18 eV off on average (13% of the gap). That passed our check. Against 9 measured levels in insulators, which are less surely assigned, HSE06 gave a value for 7, and was 0.54 eV off on average (8% of the insulator's calculated gap), mostly too low. That missed our marks, but beat predicting no change between like cases. Against 36 measured valence offsets at insulators, HSE06 was 0.73 eV off on average (36% of their size), mostly too low. That missed our marks, but beat predicting no change between like cases. HSE06's isotropic hyperfine couplings were a median of 22% from 9 measured ones. That missed our marks, but beat predicting no change between like cases. This stack's HSE06 barrier for holes from Al₀.₂₅Ga₀.₇₅N into amorphous Al₂O₃, at its (0001) face, is 0.77 eV (77%) under the median of 2 laboratories' measurements. This stack's HSE06 barrier for electrons from Al₀.₂₅Ga₀.₇₅N into amorphous Al₂O₃, at its (0001) face, is 0.64 eV (30%) under one laboratory's measurement. A 4×4 k-mesh moved r²SCAN's formation energies of seven defects by up to 0.03 eV (about 1%) in a stack on Si that is 12 Å wide, and a Si vacancy's by 0.18 eV (about 5%) in one of 11 Å. The search for forms had one round unless the method says two, and it can miss a lower one, above all in a glass. After one round, a harder search put some charge over 0.1 eV lower in r²SCAN in 18 of 70 random defects, by 0.55 eV on average (19% of those formation energies) and up to 1.3. After two, a third round did so in 8 of 50 others, by 0.47 eV on average (23% of those formation energies) and up to 1.0. A state with fewer than two unpaired electrons had our DFT code's light search for lower electronic states, and its standard one lowered none of 180 such states. In 139 defects, VASP's r²SCAN levels on the same structures differed by 0.02 eV on average (0.8% of the first layer's HSE06 gap).", "conventions": "Edges, levels and orbitals count from each functional's own valence edge of Al₀.₂₅Ga₀.₇₅N, where that layer comes nearest to the defect. A formation energy has the Fermi level there, and exchanges atoms with N₂ molecules. Atoms keep their numbers in the clean stack. The near atoms' places count from the defect's centre, with z across the layers. Each is at its periodic image nearest that, so a bond may cross the cell's edge. An IAO charge is an atom's charge in our DFT code's intrinsic atomic orbitals. A distortion includes any shift of whole layers against each other, which so small a cell can exaggerate.", "the_site_in_the_clean_stack_in_HSE06": {"atoms": [{"atom": "N67", "bonds_angstrom": ["Ga 1.947", "Ga 1.948", "Ga 1.952", "Ga 1.960"], "bond_angles_degrees": [107.9, 108.5, 109.4, 109.8, 110.2, 111.0], "iao_charge": -0.85}], "distances_between_its_neighbours_angstrom": [3.16, 3.17, 3.19, 3.19, 3.19, 3.21]}, "band_edges_eV": {"HSE06": {"Al₀.₂₅Ga₀.₇₅N": {"valence": 0.0, "conduction": 3.71}, "amorphous Al₂O₃": {"valence": -1.05, "conduction": 4.39}}, "HISS": {"Al₀.₂₅Ga₀.₇₅N": {"valence": 0.0, "conduction": 4.6}, "amorphous Al₂O₃": {"valence": -1.27, "conduction": 5.24}}, "TASK": {"Al₀.₂₅Ga₀.₇₅N": {"valence": 0.0, "conduction": 3.67}, "amorphous Al₂O₃": {"valence": -0.88, "conduction": 5.24}}, "r²SCAN": {"Al₀.₂₅Ga₀.₇₅N": {"valence": 0.0, "conduction": 2.89}, "amorphous Al₂O₃": {"valence": -0.77, "conduction": 3.6}}, "G₀W₀ from HSE06, in the bulk crystal, on HSE06's scale, with no like correction to the defect's levels": {"known_error": "G₀W₀'s edges aren't shown to be better than the hybrids'. It has no vertex terms or vibrations, its gap of Si is 1.41 eV, or 26% over the 1.12 measured at room temperature, and a start from r²SCAN made seven crystals' gaps 6 to 15% narrower.", "Al₀.₂₅Ga₀.₇₅N": {"valence": -0.83, "conduction": 3.65}}}, "lowest held charges as the Fermi level rises through the gap of Al₀.₂₅Ga₀.₇₅N": {"HSE06": ["+3", "+1", "0", "−1"], "HISS": ["+3", "+2", "+1", "−1"], "TASK": ["+3", "+1", "0", "−1"], "r²SCAN": ["+3", "+2", "+1", "0", "−1"]}, "charge_transition_levels": [{"charges": "+3/+2", "eV": {"HSE06": 0.87, "HISS": 1.32, "TASK": 0.37, "r²SCAN": 0.26}, "against Al₀.₂₅Ga₀.₇₅N": {"in the gap": ["HSE06", "HISS", "TASK", "r²SCAN"]}, "in_HSE06": {"both_charges_can_be_the_lowest": false, "mass_weighted_distortion_angstrom_root_u": 3.8, "from the edges of Al₀.₂₅Ga₀.₇₅N, eV": {"over_valence": 0.87, "under_conduction": 2.84}, "from the edges of amorphous Al₂O₃, eV": {"over_valence": 1.92, "under_conduction": 3.52}, "at the fixed atoms of charge +3": {"vertical_level_eV": 1.86, "relaxation_energy_eV": 0.99}, "at the fixed atoms of charge +2": {"vertical_level_eV": -0.06, "relaxation_energy_eV": 0.94}, "eV in a cell of twice the area": 0.91}}, {"charges": "+3/+1", "eV": {"HSE06": 0.87, "HISS": 1.32, "TASK": 0.33, "r²SCAN": 0.29}, "against Al₀.₂₅Ga₀.₇₅N": {"in the gap": ["HSE06", "HISS", "TASK", "r²SCAN"]}, "in_HSE06": {"both_charges_can_be_the_lowest": true, "mass_weighted_distortion_angstrom_root_u": 7.4, "from the edges of Al₀.₂₅Ga₀.₇₅N, eV": {"over_valence": 0.87, "under_conduction": 2.85}, "from the edges of amorphous Al₂O₃, eV": {"over_valence": 1.92, "under_conduction": 3.52}, "eV in a cell of twice the area": 0.89}}, {"charges": "+2/+1", "eV": {"HSE06": 0.86, "HISS": 1.33, "TASK": 0.3, "r²SCAN": 0.31}, "against Al₀.₂₅Ga₀.₇₅N": {"in the gap": ["HSE06", "HISS", "TASK", "r²SCAN"]}, "in_HSE06": {"both_charges_can_be_the_lowest": false, "mass_weighted_distortion_angstrom_root_u": 3.6, "from the edges of Al₀.₂₅Ga₀.₇₅N, eV": {"over_valence": 0.86, "under_conduction": 2.85}, "from the edges of amorphous Al₂O₃, eV": {"over_valence": 1.91, "under_conduction": 3.53}, "at the fixed atoms of charge +2": {"vertical_level_eV": 1.87, "relaxation_energy_eV": 1.01}, "at the fixed atoms of charge +1": {"vertical_level_eV": -0.06, "relaxation_energy_eV": 0.92}, "eV in a cell of twice the area": 0.88}}, {"charges": "+1/0", "eV": {"HSE06": 3.32, "HISS": 3.99, "TASK": 2.83, "r²SCAN": 2.61}, "against Al₀.₂₅Ga₀.₇₅N": {"in the gap": ["HSE06", "HISS", "TASK", "r²SCAN"]}, "in_HSE06": {"both_charges_can_be_the_lowest": true, "mass_weighted_distortion_angstrom_root_u": 7.2, "note": "The two charges differ in their bonds, so the distortion and any relaxation energy include that rebonding, which may have a barrier.", "from the edges of Al₀.₂₅Ga₀.₇₅N, eV": {"over_valence": 3.32, "under_conduction": 0.4}, "from the edges of amorphous Al₂O₃, eV": {"over_valence": 4.37, "under_conduction": 1.07}, "at the fixed atoms of charge +1": {"vertical_level_eV": 4.17, "relaxation_energy_eV": 0.85}, "at the fixed atoms of charge 0": {"vertical_level_eV": 2.38, "relaxation_energy_eV": 0.94}, "eV in a cell of twice the area": 3.33}}, {"charges": "0/−1", "eV": {"HSE06": 3.36, "HISS": 3.88, "TASK": 2.94, "r²SCAN": 2.79}, "against Al₀.₂₅Ga₀.₇₅N": {"in the gap": ["HSE06", "HISS", "TASK", "r²SCAN"]}, "in_HSE06": {"both_charges_can_be_the_lowest": true, "mass_weighted_distortion_angstrom_root_u": 2.9, "from the edges of Al₀.₂₅Ga₀.₇₅N, eV": {"over_valence": 3.36, "under_conduction": 0.35}, "from the edges of amorphous Al₂O₃, eV": {"over_valence": 4.41, "under_conduction": 1.03}, "at the fixed atoms of charge 0": {"vertical_level_eV": 4.15, "relaxation_energy_eV": 0.79}, "at the fixed atoms of charge −1": {"vertical_level_eV": 2.54, "relaxation_energy_eV": 0.82}, "eV in a cell of twice the area": 3.35}}], "U = E(q+1) + E(q−1) − 2E(q), in eV, by q": {"+2": {"HSE06": -0.01, "HISS": 0.01, "TASK": -0.07, "r²SCAN": 0.05}, "+1": {"HSE06": 2.46, "HISS": 2.66, "TASK": 2.53, "r²SCAN": 2.29}, "0": {"HSE06": 0.04, "HISS": -0.1, "TASK": 0.11, "r²SCAN": 0.18}}, "charge_states": [{"charge": "+3", "formation_energy_eV": {"HSE06": -0.91, "HISS": -1.98, "r²SCAN": 1.05}, "in_HSE06": {"net_spin_moment_mu_B": 0, "atoms": [{"atom": "Ga80", "bonds_angstrom": {"N66": 1.865, "N95": 1.869, "N62": 1.87}, "bond_angles_degrees": [117.0, 118.2, 120.5], "iao_charge": 0.9, "iao_charge_in_the_clean_stack": 0.85}, {"atom": "Ga81", "bonds_angstrom": {"N63": 1.861, "N68": 1.865, "N96": 1.867}, "bond_angles_degrees": [113.9, 115.7, 124.9], "iao_charge": 0.9, "iao_charge_in_the_clean_stack": 0.85}, {"atom": "Ga85", "bonds_angstrom": {"N71": 1.86, "N70": 1.865, "N100": 1.871}, "bond_angles_degrees": [114.9, 116.9, 122.9], "iao_charge": 0.9, "iao_charge_in_the_clean_stack": 0.85}, {"atom": "Ga52", "bonds_angstrom": {"N40": 1.909, "N36": 1.921, "N35": 1.932, "N7": 2.038}, "bond_angles_degrees": [91.5, 93.5, 94.2, 117.8, 120.2, 121.2], "iao_charge": 0.85, "iao_charge_in_the_clean_stack": 0.84}, {"atom": "N7", "bonds_angstrom": {"Al20": 1.857, "Ga21": 1.92, "Ga25": 1.927, "Ga52": 2.038}, "bond_angles_degrees": [86.2, 86.9, 87.2, 116.9, 121.0, 121.2], "iao_charge": -0.95, "iao_charge_in_the_clean_stack": -0.92}, {"atom": "Al202", "bonds_angstrom": {"O219": 1.708, "O265": 1.775, "O243": 1.846, "O198": 1.867}, "bond_angles_degrees": [95.4, 95.5, 101.0, 117.6, 122.4, 122.5], "iao_charge": 1.33, "iao_charge_in_the_clean_stack": 1.25}], "distances_across_the_defect_angstrom": {"Ga80–Ga81": 3.91, "Ga81–Ga85": 3.91, "Ga80–Ga85": 3.93, "Ga80–Ga52": 4.02, "Ga81–Ga52": 4.04, "Ga85–Ga52": 4.08}, "new_bonds_angstrom": {"N7–Ga52": 2.04}, "broken_bonds_angstrom": {"N7–Al202": 3.12}, "largest_move_of_a_host_atom_angstrom": {"within 5 Å": 0.66, "beyond": 0.39}, "localised_orbitals": [{"eV": 1.71, "spin": "both", "filling": 0.0, "share_on_the_near_atoms": 0.86, "largest_shares": {"Ga81": 0.17, "Ga80": 0.16, "Ga85": 0.16, "Ga52": 0.05}}, {"eV": 3.98, "spin": "both", "filling": 0.0, "share_on_the_near_atoms": 0.68, "largest_shares": {"Ga81": 0.21, "Ga80": 0.1, "Ga85": 0.09, "N68": 0.05}}, {"eV": 4.09, "spin": "both", "filling": 0.0, "share_on_the_near_atoms": 0.54, "largest_shares": {"Ga80": 0.14, "Ga85": 0.13, "Ga81": 0.04, "N62": 0.04}}], "included_correction_for_periodic_images_eV": 1.14, "near_atoms_angstrom": {"Ga81": [-1.62, 1.58, 0.72], "Ga80": [-0.56, -2.19, 0.75], "Ga85": [2.17, 0.63, 0.76], "Ga52": [-0.01, -0.04, -2.62], "N36": [-1.37, 1.31, -2.48], "N40": [1.81, 0.52, -2.51], "Ga112": [-0.01, 0.02, 3.15], "N95": [-0.48, -1.77, 2.57], "N96": [-1.37, 1.29, 2.54], "N66": [0.9, -3.05, -0.03], "N71": [2.17, 2.35, 0.04], "N100": [1.81, 0.48, 2.59], "N63": [-3.13, 0.75, 0.02], "N35": [-0.49, -1.91, -2.55], "N68": [-0.85, 3.13, 0.03], "N62": [-2.26, -2.33, -0.01], "N70": [3.18, -0.77, 0.04], "N7": [-0.05, -0.05, -4.65], "Ga21": [-1.39, 1.31, -4.51], "Al20": [-0.49, -1.85, -4.53], "Ga25": [1.79, 0.52, -4.59], "O243": [-1.78, -0.51, -7.33], "O198": [0.45, 1.86, -7.34], "O219": [1.32, -0.76, -7.46], "Al202": [-0.11, 0.13, -7.77], "O265": [-0.5, 0.49, -9.46]}}, "change of HSE06's formation energy in a cell of twice the area, eV": -0.07}, {"charge": "+2", "formation_energy_eV": {"HSE06": -0.04, "HISS": -0.66, "r²SCAN": 1.32}, "in_HSE06": {"net_spin_moment_mu_B": 1, "atoms": [{"atom": "Ga80", "bonds_angstrom": {"N95": 1.902, "N66": 1.903, "N62": 1.909}, "bond_angles_degrees": [113.2, 114.3, 115.2], "iao_charge": 0.77, "iao_charge_in_the_clean_stack": 0.85}, {"atom": "Ga81", "bonds_angstrom": {"N96": 1.897, "N63": 1.899, "N68": 1.907}, "bond_angles_degrees": [110.2, 111.8, 118.4], "iao_charge": 0.77, "iao_charge_in_the_clean_stack": 0.85}, {"atom": "Ga85", "bonds_angstrom": {"N71": 1.898, "N100": 1.902, "N70": 1.903}, "bond_angles_degrees": [111.1, 113.3, 117.1], "iao_charge": 0.78, "iao_charge_in_the_clean_stack": 0.85}, {"atom": "Ga52", "bonds_angstrom": {"N40": 1.912, "N36": 1.921, "N35": 1.933, "N7": 2.08}, "bond_angles_degrees": [90.1, 92.0, 92.6, 118.0, 120.3, 121.4], "iao_charge": 0.84, "iao_charge_in_the_clean_stack": 0.84}, {"atom": "N7", "bonds_angstrom": {"Al20": 1.854, "Ga21": 1.916, "Ga25": 1.924, "Ga52": 2.08}, "bond_angles_degrees": [85.8, 86.4, 86.7, 116.8, 120.9, 121.1], "iao_charge": -0.95, "iao_charge_in_the_clean_stack": -0.92}, {"atom": "Al202", "bonds_angstrom": {"O219": 1.708, "O265": 1.778, "O243": 1.847, "O198": 1.866}, "bond_angles_degrees": [95.1, 95.1, 101.1, 116.9, 122.8, 122.9], "iao_charge": 1.32, "iao_charge_in_the_clean_stack": 1.25}], "distances_across_the_defect_angstrom": {"Ga80–Ga81": 3.48, "Ga81–Ga85": 3.49, "Ga80–Ga85": 3.52, "Ga80–Ga52": 3.81, "Ga81–Ga52": 3.82, "Ga85–Ga52": 3.87}, "new_bonds_angstrom": {"N7–Ga52": 2.08}, "broken_bonds_angstrom": {"N7–Al202": 3.11}, "largest_move_of_a_host_atom_angstrom": {"within 5 Å": 0.62, "beyond": 0.39}, "hirshfeld_spins": {"Ga81": 0.18, "Ga80": 0.17, "Ga85": 0.17, "Ga52": 0.04}, "hyperfine_couplings_MHz": [{"atom": "Ga81", "isotope": "Ga-69", "isotropic": 162.8, "principal_values": [126.4, 126.9, 235.0]}, {"atom": "Ga80", "isotope": "Ga-69", "isotropic": 141.6, "principal_values": [106.8, 106.9, 211.2]}, {"atom": "Ga85", "isotope": "Ga-69", "isotropic": 137.7, "principal_values": [103.9, 104.2, 205.2]}, {"atom": "Ga52", "isotope": "Ga-69", "isotropic": -20.0, "principal_values": [-22.0, -21.8, -16.1]}], "localised_orbitals": [{"eV": 0.21, "spin": "up", "filling": 1.0, "share_on_the_near_atoms": 0.84, "largest_shares": {"Ga81": 0.16, "Ga80": 0.16, "Ga85": 0.15, "N95": 0.04}}, {"eV": 1.65, "spin": "down", "filling": 0.0, "share_on_the_near_atoms": 0.86, "largest_shares": {"Ga81": 0.17, "Ga80": 0.17, "Ga85": 0.17, "Ga52": 0.04}}, {"eV": 3.6, "spin": "up", "filling": 0.0, "share_on_the_near_atoms": 0.62, "largest_shares": {"Ga85": 0.19, "Ga80": 0.15, "N62": 0.05, "N71": 0.05}}, {"eV": 3.74, "spin": "up", "filling": 0.0, "share_on_the_near_atoms": 0.79, "largest_shares": {"Ga81": 0.27, "Ga80": 0.12, "Ga85": 0.09, "N68": 0.06}}], "included_correction_for_periodic_images_eV": 0.53, "near_atoms_angstrom": {"Ga81": [-1.44, 1.4, 0.67], "Ga80": [-0.51, -1.95, 0.69], "Ga85": [1.95, 0.57, 0.71], "Ga52": [-0.01, -0.04, -2.57], "N36": [-1.37, 1.31, -2.49], "N40": [1.82, 0.52, -2.51], "N66": [0.89, -3.04, -0.01], "N95": [-0.48, -1.77, 2.58], "Ga112": [-0.01, 0.02, 3.17], "N96": [-1.37, 1.28, 2.56], "N71": [2.17, 2.33, 0.05], "N63": [-3.11, 0.75, 0.04], "N100": [1.8, 0.48, 2.61], "N68": [-0.84, 3.1, 0.05], "N35": [-0.49, -1.91, -2.54], "N62": [-2.25, -2.32, 0.0], "N70": [3.15, -0.76, 0.06], "N7": [-0.04, -0.05, -4.65], "Ga21": [-1.38, 1.31, -4.49], "Al20": [-0.49, -1.85, -4.51], "Ga25": [1.79, 0.52, -4.57], "O243": [-1.79, -0.51, -7.32], "O198": [0.45, 1.86, -7.34], "O219": [1.32, -0.75, -7.46], "Al202": [-0.11, 0.13, -7.75], "O265": [-0.51, 0.49, -9.45]}}, "change of HSE06's formation energy in a cell of twice the area, eV": -0.03}, {"charge": "+1", "formation_energy_eV": {"HSE06": 0.82, "HISS": 0.67, "r²SCAN": 1.63}, "in_HSE06": {"net_spin_moment_mu_B": 0, "atoms": [{"atom": "Ga80", "bonds_angstrom": {"N95": 1.946, "N66": 1.956, "N62": 1.966}, "bond_angles_degrees": [107.9, 108.3, 109.1], "iao_charge": 0.66, "iao_charge_in_the_clean_stack": 0.85}, {"atom": "Ga81", "bonds_angstrom": {"N96": 1.938, "N63": 1.953, "N68": 1.965}, "bond_angles_degrees": [105.2, 106.6, 110.8], "iao_charge": 0.66, "iao_charge_in_the_clean_stack": 0.85}, {"atom": "Ga85", "bonds_angstrom": {"N100": 1.945, "N71": 1.952, "N70": 1.958}, "bond_angles_degrees": [105.9, 108.2, 109.9], "iao_charge": 0.67, "iao_charge_in_the_clean_stack": 0.85}, {"atom": "Ga52", "bonds_angstrom": {"N40": 1.912, "N36": 1.92, "N35": 1.932, "N7": 2.127}, "bond_angles_degrees": [89.0, 90.8, 91.3, 118.1, 120.3, 121.5], "iao_charge": 0.85, "iao_charge_in_the_clean_stack": 0.84}, {"atom": "N7", "bonds_angstrom": {"Al20": 1.852, "Ga21": 1.914, "Ga25": 1.922, "Ga52": 2.127}, "bond_angles_degrees": [85.0, 85.7, 85.9, 116.6, 120.8, 120.9], "iao_charge": -0.96, "iao_charge_in_the_clean_stack": -0.92}, {"atom": "Al202", "bonds_angstrom": {"O219": 1.708, "O265": 1.782, "O243": 1.849, "O198": 1.867}, "bond_angles_degrees": [94.6, 94.7, 101.2, 116.1, 123.4, 123.5], "iao_charge": 1.32, "iao_charge_in_the_clean_stack": 1.25}], "distances_across_the_defect_angstrom": {"Ga80–Ga81": 3.08, "Ga81–Ga85": 3.09, "Ga80–Ga85": 3.12, "Ga80–Ga52": 3.63, "Ga81–Ga52": 3.65, "Ga85–Ga52": 3.69}, "new_bonds_angstrom": {"N7–Ga52": 2.13}, "broken_bonds_angstrom": {"N7–Al202": 3.08}, "largest_move_of_a_host_atom_angstrom": {"within 5 Å": 0.59, "beyond": 0.38}, "localised_orbitals": [{"eV": 0.22, "spin": "both", "filling": 1.0, "share_on_the_near_atoms": 0.79, "largest_shares": {"Ga81": 0.15, "Ga80": 0.14, "Ga85": 0.14, "N95": 0.04}}, {"eV": 3.94, "spin": "both", "filling": 0.0, "share_on_the_near_atoms": 0.56, "largest_shares": {"Ga85": 0.15, "Ga80": 0.13, "Ga81": 0.05, "N62": 0.04}}, {"eV": 4.14, "spin": "both", "filling": 0.0, "share_on_the_near_atoms": 0.77, "largest_shares": {"Ga81": 0.24, "Ga80": 0.13, "Ga85": 0.11, "N68": 0.05}}, {"eV": 4.96, "spin": "both", "filling": 0.0, "share_on_the_near_atoms": 0.45, "largest_shares": {"Ga52": 0.14, "N40": 0.04, "Ga80": 0.04, "N35": 0.04}}], "included_correction_for_periodic_images_eV": 0.13, "near_atoms_angstrom": {"Ga81": [-1.28, 1.24, 0.63], "Ga80": [-0.45, -1.73, 0.64], "Ga85": [1.73, 0.51, 0.67], "Ga52": [-0.01, -0.04, -2.54], "N66": [0.88, -3.01, -0.01], "N36": [-1.37, 1.31, -2.5], "N40": [1.82, 0.52, -2.53], "N71": [2.15, 2.31, 0.06], "N63": [-3.07, 0.75, 0.05], "N95": [-0.48, -1.76, 2.59], "N96": [-1.36, 1.27, 2.57], "N68": [-0.84, 3.07, 0.06], "Ga112": [-0.01, 0.02, 3.19], "N62": [-2.22, -2.3, 0.01], "N100": [1.79, 0.48, 2.61], "N70": [3.12, -0.74, 0.07], "N35": [-0.49, -1.91, -2.55], "N7": [-0.04, -0.05, -4.67], "Ga21": [-1.38, 1.3, -4.49], "Al20": [-0.48, -1.85, -4.51], "Ga25": [1.79, 0.52, -4.56], "O243": [-1.79, -0.51, -7.33], "O198": [0.45, 1.87, -7.34], "O219": [1.33, -0.75, -7.48], "Al202": [-0.11, 0.13, -7.74], "O265": [-0.51, 0.49, -9.44]}}, "change of HSE06's formation energy in a cell of twice the area, eV": -0.02, "higher_forms_without_the_electronic_search": {"HSE06": [{"eV_higher": 0.06, "net_spin_moment_mu_B": 0}]}}, {"charge": "0", "formation_energy_eV": {"HSE06": 4.14, "HISS": 4.66, "r²SCAN": 4.24}, "in_HSE06": {"net_spin_moment_mu_B": 1, "atoms": [{"atom": "Ga80", "bonds_angstrom": {"N66": 1.958, "N62": 1.967, "N95": 2.0}, "bond_angles_degrees": [105.8, 106.1, 110.8], "iao_charge": 0.6, "iao_charge_in_the_clean_stack": 0.85}, {"atom": "Ga81", "bonds_angstrom": {"N96": 1.943, "N68": 1.959, "N63": 1.995}, "bond_angles_degrees": [102.7, 109.0, 109.3], "iao_charge": 0.62, "iao_charge_in_the_clean_stack": 0.85}, {"atom": "Ga85", "bonds_angstrom": {"N71": 1.948, "N100": 1.954, "N70": 2.0}, "bond_angles_degrees": [103.7, 107.8, 111.4], "iao_charge": 0.61, "iao_charge_in_the_clean_stack": 0.85}, {"atom": "Ga52", "bonds_angstrom": {"N36": 1.961, "N40": 1.965, "N35": 1.972}, "bond_angles_degrees": [104.4, 111.2, 111.2], "iao_charge": 0.61, "iao_charge_in_the_clean_stack": 0.84}], "distances_across_the_defect_angstrom": {"Ga80–Ga52": 2.9, "Ga81–Ga85": 2.97, "Ga80–Ga81": 3.12, "Ga81–Ga52": 3.14, "Ga80–Ga85": 3.2, "Ga85–Ga52": 3.22}, "largest_move_of_a_host_atom_angstrom": {"within 5 Å": 0.15, "beyond": 0.05}, "hirshfeld_spins": {"Ga85": 0.16, "Ga52": 0.14, "Ga80": 0.13, "Ga81": 0.12}, "hyperfine_couplings_MHz": [{"atom": "Ga85", "isotope": "Ga-69", "isotropic": 888.6, "principal_values": [848.4, 851.6, 965.9]}, {"atom": "Ga52", "isotope": "Ga-69", "isotropic": 750.2, "principal_values": [713.8, 717.9, 818.9]}, {"atom": "Ga80", "isotope": "Ga-69", "isotropic": 720.3, "principal_values": [688.5, 689.3, 782.9]}, {"atom": "Ga81", "isotope": "Ga-69", "isotropic": 513.2, "principal_values": [484.6, 485.3, 569.6]}], "localised_orbitals": [{"eV": -0.05, "spin": "up", "filling": 1.0, "share_on_the_near_atoms": 0.65, "largest_shares": {"Ga80": 0.09, "Ga81": 0.08, "Ga52": 0.08, "Ga85": 0.08}}, {"eV": 0.24, "spin": "down", "filling": 1.0, "share_on_the_near_atoms": 0.78, "largest_shares": {"Ga80": 0.12, "Ga81": 0.11, "Ga85": 0.1, "Ga52": 0.1}}, {"eV": 2.67, "spin": "up", "filling": 1.0, "share_on_the_near_atoms": 0.86, "largest_shares": {"Ga85": 0.15, "Ga52": 0.14, "Ga80": 0.13, "Ga81": 0.12}}, {"eV": 3.93, "spin": "down", "filling": 0.0, "share_on_the_near_atoms": 0.78, "largest_shares": {"Ga85": 0.14, "Ga80": 0.12, "Ga52": 0.12, "Ga81": 0.11}}, {"eV": 4.29, "spin": "up", "filling": 0.0, "share_on_the_near_atoms": 0.56, "largest_shares": {"Ga81": 0.12, "Ga85": 0.09, "Ga52": 0.07, "Ga80": 0.06}}, {"eV": 4.38, "spin": "down", "filling": 0.0, "share_on_the_near_atoms": 0.46, "largest_shares": {"Ga81": 0.1, "Ga52": 0.07, "Ga85": 0.05, "Ga80": 0.04}}], "included_correction_for_periodic_images_eV": 0.0, "near_atoms_angstrom": {"Ga80": [-0.48, -1.73, 0.48], "Ga81": [-1.19, 1.31, 0.64], "Ga52": [-0.06, -0.13, -1.91], "Ga85": [1.69, 0.61, 0.69], "N95": [-0.47, -1.72, 2.48], "N40": [1.7, 0.49, -2.54], "N36": [-1.31, 1.24, -2.52], "N63": [-3.02, 0.77, 0.04], "N70": [3.07, -0.69, 0.06], "Ga112": [-0.01, 0.04, 3.16], "N66": [0.88, -3.03, -0.06], "N96": [-1.37, 1.3, 2.58], "N71": [2.2, 2.38, 0.04], "N100": [1.81, 0.51, 2.64], "N68": [-0.84, 3.13, 0.03], "N62": [-2.27, -2.33, -0.05], "N35": [-0.5, -1.9, -2.67]}}, "change of HSE06's formation energy in a cell of twice the area, eV": 0.0, "higher_forms_without_the_electronic_search": {"r²SCAN": [{"eV_higher": 0.08, "net_spin_moment_mu_B": 1}, {"eV_higher": 0.35, "net_spin_moment_mu_B": 1, "new_bonds_angstrom": {"N7–Ga52": 2.21, "Ga80–Ga81": 2.82, "Ga81–Ga85": 2.85}, "broken_bonds_angstrom": {"N7–Al202": 3.02}}]}}, {"charge": "−1", "formation_energy_eV": {"HSE06": 7.5, "HISS": 8.54, "r²SCAN": 7.03}, "in_HSE06": {"net_spin_moment_mu_B": 0, "atoms": [{"atom": "Ga80", "bonds_angstrom": {"N66": 1.981, "N62": 1.993, "N95": 2.083, "Ga52": 2.644}, "bond_angles_degrees": [96.2, 98.5, 101.8, 102.1, 110.7, 145.6], "iao_charge": 0.54, "iao_charge_in_the_clean_stack": 0.85}, {"atom": "Ga81", "bonds_angstrom": {"N96": 1.967, "N68": 1.981, "N63": 2.085, "Ga85": 2.693}, "bond_angles_degrees": [96.8, 98.2, 98.8, 104.4, 110.0, 146.3], "iao_charge": 0.55, "iao_charge_in_the_clean_stack": 0.85}, {"atom": "Ga85", "bonds_angstrom": {"N71": 1.968, "N100": 1.982, "N70": 2.088, "Ga81": 2.693}, "bond_angles_degrees": [96.4, 99.1, 99.3, 103.1, 111.7, 145.9], "iao_charge": 0.54, "iao_charge_in_the_clean_stack": 0.85}, {"atom": "Ga52", "bonds_angstrom": {"N36": 2.007, "N35": 2.01, "N40": 2.017, "Ga80": 2.644}, "bond_angles_degrees": [82.2, 98.9, 109.7, 109.8, 125.8, 127.4], "iao_charge": 0.52, "iao_charge_in_the_clean_stack": 0.84}], "distances_across_the_defect_angstrom": {"Ga80–Ga52": 2.64, "Ga81–Ga85": 2.69, "Ga80–Ga81": 3.08, "Ga81–Ga52": 3.12, "Ga80–Ga85": 3.15, "Ga85–Ga52": 3.18}, "new_bonds_angstrom": {"Ga52–Ga80": 2.64, "Ga81–Ga85": 2.69}, "largest_move_of_a_host_atom_angstrom": {"within 5 Å": 0.29, "beyond": 0.1}, "localised_orbitals": [{"eV": 0.3, "spin": "both", "filling": 1.0, "share_on_the_near_atoms": 0.69, "largest_shares": {"Ga80": 0.09, "Ga81": 0.09, "Ga85": 0.08, "Ga52": 0.08}}, {"eV": 2.82, "spin": "both", "filling": 1.0, "share_on_the_near_atoms": 0.86, "largest_shares": {"Ga52": 0.14, "Ga85": 0.14, "Ga80": 0.13, "Ga81": 0.13}}, {"eV": 5.06, "spin": "both", "filling": 0.0, "share_on_the_near_atoms": 0.6, "largest_shares": {"Ga85": 0.13, "Ga81": 0.12, "Ga80": 0.06, "N70": 0.05}}, {"eV": 5.32, "spin": "both", "filling": 0.0, "share_on_the_near_atoms": 0.35, "largest_shares": {"Ga80": 0.08, "Ga52": 0.06, "Ga81": 0.03, "N95": 0.03}}], "included_correction_for_periodic_images_eV": 0.11, "near_atoms_angstrom": {"Ga80": [-0.47, -1.68, 0.35], "Ga81": [-1.05, 1.33, 0.69], "Ga52": [-0.08, -0.23, -1.83], "Ga85": [1.57, 0.69, 0.72], "N95": [-0.47, -1.69, 2.43], "N63": [-2.96, 0.77, 0.06], "N36": [-1.29, 1.22, -2.51], "N40": [1.67, 0.48, -2.53], "N70": [3.03, -0.65, 0.08], "Ga112": [0.0, 0.06, 3.15], "N66": [0.88, -3.07, -0.07], "N96": [-1.38, 1.33, 2.63], "N71": [2.22, 2.42, 0.04], "N62": [-2.3, -2.35, -0.06], "N68": [-0.83, 3.18, 0.03], "N100": [1.83, 0.53, 2.68], "N35": [-0.52, -1.97, -2.74]}}, "change of HSE06's formation energy in a cell of twice the area, eV": -0.01, "higher_forms_without_the_electronic_search": {"r²SCAN": [{"eV_higher": 0.15, "net_spin_moment_mu_B": 0, "new_bonds_angstrom": {"Ga52–Ga85": 2.68, "Ga80–Ga81": 2.67}}, {"eV_higher": 1.22, "net_spin_moment_mu_B": 0, "new_bonds_angstrom": {"Ga21–Ga52": 2.44, "N36–Ga81": 1.96, "Ga80–Ga85": 2.81}, "broken_bonds_angstrom": {"Ga21–N36": 3.14}}]}}], "HSE06's levels beyond that range, without the electronic search, eV": {"−1/−2": 4.55}, "charges_tried_and_not_held": {"r²SCAN": {"−4": "an electron lay in the stack's own empty states, wholly or in part"}}, "agreement_of_the_functionals": {"formation_energies_of_one_sign": "3 of 5"}, "run_times": ["r²SCAN relaxation in our DFT code, 35 runs (284 to 285 atoms): 55 to 854 s each on 16 vCPUs (AMD EPYC, AMD EPYC 9755, Intel Xeon).", "search of the defect's forms with the learned potential PET-MAD, 2 runs (284 atoms): 456 to 457 s each on 16 vCPUs (AMD EPYC).", "r²SCAN single point with a search for lower states in our DFT code, 6 runs (284 to 285 atoms): 111 to 302 s each on 16 vCPUs (AMD EPYC, Intel Xeon, Intel Xeon 6975P-C).", "r²SCAN rough single points on the proposed forms in our DFT code, 4 runs (284 atoms): 136 to 149 s each on 16 vCPUs (AMD EPYC).", "relaxations with a learned potential, and not DFT, 10 runs (284 atoms): 7 to 16 s each on one shared H100.", "HSE06 relaxation in our DFT code, 5 runs (284 to 285 atoms): 309 to 759 s each on 16 vCPUs (AMD EPYC, AMD EPYC 9755, Intel Xeon).", "HSE06 single point with a search for lower states in our DFT code (285 atoms): 36 s on one H200.", "HSE06 relaxation in our DFT code, 3 runs (284 atoms): 357 to 981 s each on 32 vCPUs (AMD EPYC, AMD EPYC 9755, Intel Xeon).", "HSE06 single point with a search for lower states in our DFT code, 5 runs (284 atoms): 752 to 1,926 s each on 32 vCPUs (AMD EPYC, Intel Xeon).", "HISS single point with a search for lower states in our DFT code, 5 runs (284 atoms): 49 to 57 s each on one H100.", "HISS single point with a search for lower states in our DFT code (285 atoms): 59 s on one H200.", "TASK single point with a search for lower states in our DFT code, 5 runs (284 atoms): 13 to 17 s each on one H100.", "TASK single point with a search for lower states in our DFT code (285 atoms): 141 s on 16 vCPUs (AMD EPYC).", "HSE06 single point with a search for lower states in our DFT code, 8 runs (284 atoms): 35 to 52 s each on one H100.", "r²SCAN relaxation in our DFT code (285 atoms): 11 s on one H100.", "HSE06 relaxation in our DFT code (570 atoms): 31 s on one H200.", "HSE06 relaxation in our DFT code, 5 runs (569 atoms): 37 to 71 s each on one H100."]}